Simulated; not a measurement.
{"formula": "Na2W4O13", "space_group": "C2/m", "property": "electric field gradients and quadrupole couplings", "method": {"name": "r²SCAN", "program": "dft", "known_error": "In our tests on 74 crystals, 83 quadrupole couplings of various elements lay typically 10% from the measured ones, and within 25% four times in five, though small ones can be far off."}, "notes": ["The gradients are for atoms at rest. Vzz is the tensor's principal value of largest size. A coupling is the size of eQVzz/h, for the isotope's tabulated quadrupole moment Q (Stone, IAEA, INDC(NDS)-0833, 2021). A site's number counts its element's sites in the structure's order.", "Spin–orbit coupling is left out, which can move the gradients at and beside W. In our tests it moved some heavy elements' by next to nothing, and Bi's in Bi₂Se₃ by over half.", "We haven't compared a gradient at W1 and W2 with measurement, so the known error doesn't cover it.", "The remaining notes are on the crystal's structure and ground state.", "The gap in r²SCAN is typically 20 to 30% too narrow, by our tests."], "caution": "The crystal's structure or ground state is in some doubt; see the notes after the results.", "structure": {"cell": {"a": 16.527, "b": 3.776, "c": 8.414, "beta": 96.15}, "sites": [["Na", "4i", 0.2877, 0, 0.8072], ["W", "4i", 0.0877, 0, 0.8704], ["W", "4i", 0.0984, 0, 0.4759], ["O", "2a", 0, 0, 0], ["O", "4i", -0.0011, 0, 0.6551], ["O", "4i", 0.1526, 0, 0.6937], ["O", "4i", 0.1722, 0, 0.0132], ["O", "4i", 0.1749, 0, 0.3499], ["O", "4i", 0.4057, 0, 0.5028], ["O", "4i", 0.4234, 0, 0.1442]], "relaxed_in": "r²SCAN", "starting_structure": "a calculated one from the Materials Project"}, "values": {"sites": {"Na": {"Vzz_1e21_V_per_m2": 0.65, "asymmetry": 0.64, "Vzz_axis": "at 50° to its shortest bond (to O)", "isotope": "23Na", "quadrupole_coupling_size_MHz": 1.64, "highest_NQR_line_MHz": 0.872}, "W1": {"Vzz_1e21_V_per_m2": 20.9, "asymmetry": 0.13}, "W2": {"Vzz_1e21_V_per_m2": 25.2, "asymmetry": 0.28}, "O1": {"Vzz_1e21_V_per_m2": 5.0, "asymmetry": 0.24, "isotope": "17O", "quadrupole_coupling_size_MHz": 3.1, "highest_NQR_line_MHz": 0.919}, "O2": {"Vzz_1e21_V_per_m2": 4.27, "asymmetry": 0.31, "isotope": "17O", "quadrupole_coupling_size_MHz": 2.64, "highest_NQR_line_MHz": 0.778}, "O3": {"Vzz_1e21_V_per_m2": 3.3, "asymmetry": 0.57, "isotope": "17O", "quadrupole_coupling_size_MHz": 2.04, "highest_NQR_line_MHz": 0.58}, "O4": {"Vzz_1e21_V_per_m2": -2.17, "asymmetry": 0.47, "isotope": "17O", "quadrupole_coupling_size_MHz": 1.34, "highest_NQR_line_MHz": 0.387}, "O5": {"Vzz_1e21_V_per_m2": -1.55, "asymmetry": 0.47, "isotope": "17O", "quadrupole_coupling_size_MHz": 0.958, "highest_NQR_line_MHz": 0.276}, "O6": {"Vzz_1e21_V_per_m2": 4.38, "asymmetry": 0.18, "isotope": "17O", "quadrupole_coupling_size_MHz": 2.71, "highest_NQR_line_MHz": 0.809}, "O7": {"Vzz_1e21_V_per_m2": 4.45, "asymmetry": 0.4, "isotope": "17O", "quadrupole_coupling_size_MHz": 2.75, "highest_NQR_line_MHz": 0.802}}}, "ground_state": {"method": "r²SCAN", "program": "dft", "energy_above_hull_meV_per_atom": 6, "magnetic_order": "none"}, "notes_on_the_results": {"notes": ["The remaining notes are on the crystal's structure and ground state.", "The crystal lies 6 meV per atom above another structure of this formula, one from the Materials Project in space group P-1."]}, "run_times": {"this_property": ["r²SCAN single point with electric field gradients (19 atoms, 160 k-points): 12 s on 16 vCPUs (AMD EPYC)."]}}